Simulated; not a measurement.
{"formula": "K2ThRe2N6", "space_group": "C2/m", "property": "orbital make-up of the electronic states", "method": {"name": "r²SCAN, with Löwdin's projections of the states", "program": "our DFT code", "known_error": "In our tests on 61 crystals, our DFT code and VASP agreed within 0.05 eV on a centre and 1 point on a share nine times in ten, but another choice of orbitals often changes a share by 10 to 60% of itself, and typically moves a centre by 0.1 eV, or by 0.3 for an early metal's d and 0.7 for a metal's p."}, "notes": ["Our DFT code projects the states on free atoms' orbitals, made orthogonal by Löwdin's method, and our own script averages over energy, so counts and shares are approximate.", "A shell's centre is the mean energy of the middle 80% of its filled states, over all its element's atoms, and its marks are the means around their 10% and 90% points. Its count includes its share of the bonds, so a formally empty shell has one too.", "What a shell has below the lowest energy that is counted, as in the 2s bands of N, O and F, is left out, so its count can be short.", "Energies are from the valence-band top, and states are counted down to −12 eV, or −17 for K 3p. A shell may have gaps between its marks, so its centre is a mean and needn't be a level. Weight in a distant band can pull a mark far out, and the centre too.", "The shares of the highest filled and the lowest empty state are means over any states that are degenerate with them. Those within 0.3 eV can differ, since a flatter band nearby can outweigh that state.", "In reality the 5f states of Th are much changed by spin–orbit coupling and by correlation, which are left out, so their figures are only a rough guide.", "The rest of the states lies in shells that aren't named, such as most elements' outer s, or in no orbital, as between the atoms. Most metals' empty p shells aren't projected on, so their neighbours' counts and shares take in part of that weight.", "The d shell of Th is wide enough to take in part of the neighbours' states, so its weight in the filled states can be too high.", "The f shell of Th is empty in the free atom, so its count is mixed in from other states, and its weight in the filled states depends much on the projection.", "These states are calculated without spin–orbit coupling, which would split Re 5d, Th 5f and Th 6d.", "The remaining notes are on the crystal's structure and ground state.", "The gap in r²SCAN is typically 20 to 30% too narrow, by our tests."], "values": {"filled_shells": {"K 3p": {"electrons_per_atom": 6.0, "centre_eV": -12.88, "lower_mark_eV": -13.1, "upper_mark_eV": -12.6}, "Th 6d": {"electrons_per_atom": 1.5, "centre_eV": -2.95, "lower_mark_eV": -4.5, "upper_mark_eV": -0.9}, "Th 5f": {"electrons_per_atom": 0.6, "centre_eV": -1.69, "lower_mark_eV": -3.6, "upper_mark_eV": -0.5}, "Re 5d": {"electrons_per_atom": 4.5, "centre_eV": -3.7, "lower_mark_eV": -4.5, "upper_mark_eV": -2.6}, "N 2p": {"electrons_per_atom": 4.0, "centre_eV": -2.21, "lower_mark_eV": -4.3, "upper_mark_eV": -0.5}}, "shares_within_0.3_eV_of_the_valence_band_top_percent": {"N 2p": 94, "Th 5f": 2, "the rest": 3}, "shares_within_0.3_eV_of_the_conduction_band_bottom_percent": {"Re 5d": 39, "N 2p": 32, "Th 6d": 22, "Th 5f": 2, "the rest": 5}, "shares_of_the_highest_filled_state_percent": {"N 2p": 97, "the rest": 2}, "shares_of_the_lowest_empty_state_percent": {"Re 5d": 39, "N 2p": 30, "Th 6d": 26, "the rest": 4}}, "structure": {"cell": {"a": 10.8, "b": 6.239, "c": 7.373, "beta": 122.57}, "sites": [["K", "4i", 0.2064, 0, 0.6778], ["Th", "2a", 0, 0, 0], ["Re", "4i", 0.4564, 0, 0.2917], ["N", "4i", 0.2631, 0, 0.1524], ["N", "8j", 0.0336, 0.2615, 0.2626]], "relaxed_in": "r²SCAN", "starting_structure": "a calculated one from the Alexandria database"}, "ground_state": {"method": "r²SCAN", "program": "our DFT code", "energy_above_hull_meV_per_atom": 44, "magnetic_order": "none"}, "notes_on_the_results": {"notes": ["The highest energy at which K 3p holds most of the states is −12.66 eV, with no empty range between that and the next filled states."]}, "run_times": {"this_property": ["Our DFT code, r²SCAN single point with density of states (11 atoms, 6×6×6 k-mesh, 12×12×12 k-mesh for the density of states): 64 s on 16 vCPUs (Intel Xeon)."]}}